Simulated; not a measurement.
{"formula": "Ba3Sc2(PO4)4", "space_group": "P2_1/c", "property": "spin–orbit splittings at the band edges", "method": {"name": "r²SCAN with spin–orbit coupling", "program": "dft", "known_error": "In our tests on 11 semiconductors with no atom heavier than tellurium, r²SCAN's split-off energies were typically 5% under the measured ones (in Carrier and Wei, arXiv:cond-mat/0403409), while its gaps are usually too narrow, and its spin splittings have had only one test against measurement (Sakano et al., arXiv:1205.3005)."}, "notes": ["The bands, and so the gap, were made self-consistent with spin–orbit coupling, with no atom moved.", "The crystal has an inversion, which with time reversal keeps every level twofold, so no band's spins are split.", "The remaining notes are on the crystal's structure and ground state.", "The gap in r²SCAN is typically 20 to 30% too narrow, by our tests."], "structure": {"cell": {"a": 8.897, "b": 9.665, "c": 9.151, "beta": 115.1}, "sites": [["Ba", "2a", 0, 0, 0], ["Ba", "4e", 0.2701, 0.1701, 0.451], ["Sc", "4e", 0.2567, 0.6251, 0.2613], ["P", "4e", 0.0345, 0.6392, 0.8563], ["P", "4e", 0.4133, 0.5861, 0.6846], ["O", "4e", 0.0459, 0.0006, 0.7254], ["O", "4e", 0.0852, 0.7123, 0.7334], ["O", "4e", 0.0911, 0.2314, 0.6175], ["O", "4e", 0.1857, 0.6016, 0.0125], ["O", "4e", 0.3081, 0.6131, 0.5038], ["O", "4e", 0.329, 0.0275, 0.2386], ["O", "4e", 0.4074, 0.0465, 0.7835], ["O", "4e", 0.4295, 0.721, 0.7831]], "relaxed_in": "r²SCAN", "starting_structure": "a guess, made by putting other elements into another crystal's structure, and relaxing or resizing it with learned potentials"}, "values": {"r²SCAN_gap_without_the_coupling_eV": 5.46, "r²SCAN_gap_with_the_coupling_eV": 5.46, "valence_top_at": "Γ", "conduction_bottom_at": "Γ", "valence_spin_splitting_meV": 0, "valence_spin_splitting_coefficient_α_eV_Å": 0, "conduction_spin_splitting_meV": 0, "conduction_spin_splitting_coefficient_α_eV_Å": 0}, "ground_state": {"method": "r²SCAN", "program": "dft", "energy_above_hull_meV_per_atom": 0, "magnetic_order": "none"}, "notes_on_the_results": {"notes": ["Without the coupling, neither edge is a threefold level that lies clear of the other bands, so no split-off energy is given."]}, "run_times": {"this_property": ["r²SCAN+SOC single point with band energies (50 atoms, 16 k-points, with a search for the band edges over many further k-points): 59 s on 16 vCPUs (AMD EPYC)."]}}